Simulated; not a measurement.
{"formula": "AgAl2Te3I", "space_group": "Cm", "property": "refractive index and optical absorption", "method": {"name": "r²SCAN+rVV10 by independent particles, moved to HSE06's gap, without excitons, local fields, phonons or spin–orbit coupling", "program": "dft", "known_error": "In our tests on 54 crystals with direct gaps over 1.2 eV, it missed the refractive index measured below the gap by 3% on average, while Abbe numbers were about a quarter too high, and absorption near the edge was often only half the measured."}, "notes": ["If p, d or f levels of Te and I form a band edge, spin–orbit coupling mixes them, which can brighten a weak or forbidden transition, though not one that parity forbids, and can shrink the spread between polarisations.", "The onsets share the error of HSE06's gap. In our tests on 80 compounds of Cu or Ag, HSE06 missed the measured gap by 0.35 eV on average, and was usually too narrow.", "Coordinates of k are in the reciprocal axes of the conventional cell.", "The remaining notes are on the crystal's structure and ground state.", "r²SCAN+rVV10 puts Cu's and Ag's filled d levels too high, so such a compound's gap is typically 0.6 to 1.1 eV too narrow, and can close."], "caution": "Some of these results are doubtful; see the notes after them.", "values": {"refractive_index_at_long_wavelengths": 2.52, "electronic_permittivity": 6.33, "refractive_index_at_589_nm": 2.74, "refractive_index_at_589_nm_by_polarisation": {"at 28° from a": 2.72, "at 37° from c": 2.74, "along b": 2.76}, "birefringence_at_long_wavelengths": 0.027, "birefringence_at_589_nm": 0.047, "abbe_number": null, "onset_of_direct_absorption_at_1_per_μm_eV": 2.46, "onset_above_band_gap_eV": 0.41, "onset_of_direct_absorption_at_10_per_μm_eV": 3.44, "direct_absorption_at_589_nm_per_μm": 0.18, "efficiency_of_an_ideal_solar_cell_0.5_μm_thick_by_direct_absorption_percent": 12.5}, "structure": {"cell": {"a": 14.159, "b": 4.21, "c": 7.809, "beta": 99.29}, "sites": [["Ag", "2a", 0, 0, 0], ["Al", "2a", 0.2477, 0, 0.7197], ["Al", "2a", 0.495, 0, 0.4821], ["Te", "2a", 0.4338, 0, 0.7803], ["Te", "2a", 0.6857, 0, 0.5231], ["Te", "2a", 0.9289, 0, 0.3031], ["I", "2a", 0.2035, 0, 0.0241]], "relaxed_in": "r²SCAN+rVV10", "starting_structure": "a calculated one, made by putting other elements into a structure from the Materials Project or the Crystallography Open Database and relaxing it with the learned potential PET-OMat"}, "ground_state": {"method": "r²SCAN+rVV10", "program": "dft", "energy_above_hull_meV_per_atom": 22, "magnetic_order": "none"}, "notes_on_the_results": {"notes": ["Every transition is moved up by 0.44 eV, which makes the least direct gap 2.05 eV, as in HSE06. That is also its band gap.", "The transition across r²SCAN+rVV10's least direct gap, at the zone-boundary point k = (1, 0, 0), is weak: its Kane energy 2|p|²/m is 0.04 eV, as a mean over polarisations. The first transition at that point whose mean Kane energy is 1 eV or more lies 0.95 eV higher.", "Direct absorption that is under 1 per μm, but can still matter in a thick piece, begins at the least direct gap of 2.05 eV.", "Some polarisation reaches 1 per μm at 2.31 eV, and at 2.81 eV all of them do, a spread of 0.50 eV. The first polarisation lies along b and the last at 29° from a, 90° apart.", "Up to 9 eV, the mean ε₂, smoothed by 0.1 eV, has peaks of 12 at 4.9 eV and 10 at 6.0 eV.", "Light of 589 nm lies above the direct gap, so the index there is the real part of a complex one, which we haven't tested and which can change fast with the wavelength. The mean index rises by 0.1868 from 656 to 486 nm, for an Abbe number of 9.3, which doesn't count, since the crystal absorbs at or near those wavelengths.", "Sunlight (AM1.5G) offers 13.5 mA/cm² above the band gap of 2.05 eV, of which a film 500 nm thick on a mirror, with no reflection at its front, absorbs 7.8. With only the radiative loss of a perfect absorber with that gap, a film's efficiency would be 12.5%.", "Spin–orbit coupling, which is left out, narrows the least direct gap by 0.06 eV, and may move the onsets by as much."]}, "run_times": {"this_property": ["HSE06 single point with band energies (7 atoms, 48 k-points, bands at 2 k-points): 47 s on 16 vCPUs (Intel Xeon).", "r²SCAN+rVV10 single point with independent-particle optics (7 atoms, 80 k-points, 86 bands, k·p interpolation between the k-points): 85 s on 4 vCPUs (Intel Xeon).", "r²SCAN+rVV10 single point with independent-particle optics (7 atoms, 80 k-points, 1 k-point for the optics, 15 empty bands): 51 s on 4 vCPUs (Intel Xeon).", "Together these used 22 vCPU-minutes."]}}